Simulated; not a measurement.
{"formula": "ThRuHg", "space_group": "Cmcm", "property": "orbital make-up of the electronic states", "method": {"name": "r²SCAN, with Löwdin's projections of the states", "program": "our DFT code", "known_error": "In our tests on 61 crystals, our DFT code and VASP agreed within 0.05 eV on a centre and 1 point on a share nine times in ten, but another choice of orbitals often changes a share by 10 to 60% of itself, and typically moves a centre by 0.1 eV, or by 0.3 for an early metal's d and 0.7 for a metal's p."}, "notes": ["Our DFT code projects the states on free atoms' orbitals, made orthogonal by Löwdin's method, and our own script averages over energy, so counts and shares are approximate.", "A shell's centre is the mean energy of the middle 80% of its filled states, over all its element's atoms, and its marks are the means around their 10% and 90% points. Its count includes its share of the bonds, so a formally empty shell has one too.", "Energies are from the Fermi level, and states are counted down to −12 eV, or −17 for Th 6d and Hg 5d. A shell may have gaps between its marks, so its centre is a mean and needn't be a level. Weight in a distant band can pull a mark far out, and the centre too.", "Densities of states are of both spins, and are converged to about 5%, except beside narrow peaks and in dips. Those at the Fermi level are averaged over about 0.1 eV, so beside a steep edge they take in its tail.", "The rest of the states lies in shells that aren't named, such as most elements' outer s, or in no orbital, as between the atoms. Most metals' empty p shells aren't projected on, so their neighbours' counts and shares take in part of that weight.", "The d shell of Th is wide enough to take in part of the neighbours' states, so its weight in the filled states and at the Fermi level can be too high.", "The f shell of Th is empty in the free atom, so its count is mixed in from other states, and its weight in the filled states and at the Fermi level depends much on the projection.", "These states are calculated without spin–orbit coupling, which would split Hg 5d, Th 5f and Th 6d."], "structure": {"cell": {"a": 3.825, "b": 18.115, "c": 3.912}, "sites": [["Th", "4c", 0, 0.0906, 0.25], ["Ru", "4c", 0, 0.4405, 0.25], ["Hg", "4c", 0, 0.2872, 0.25]], "relaxed_in": "r²SCAN", "starting_structure": "a calculated one from the Alexandria database"}, "values": {"filled_shells": {"Th 6d": {"electrons_per_atom": 2.8, "centre_eV": -2.51, "lower_mark_eV": -4.9, "upper_mark_eV": -0.6}, "Th 5f": {"electrons_per_atom": 0.7, "centre_eV": -1.68, "lower_mark_eV": -3.4, "upper_mark_eV": -0.4}, "Ru 4d": {"electrons_per_atom": 7.4, "centre_eV": -2.17, "lower_mark_eV": -3.5, "upper_mark_eV": -0.8}, "Hg 5d": {"electrons_per_atom": 9.9, "centre_eV": -7.54, "lower_mark_eV": -8.1, "upper_mark_eV": -6.7}}, "states_at_the_fermi_level_per_eV_per_atom": 0.45, "mean_states_per_eV_per_atom_in_ranges_from_the_fermi_level": {"−1.5 to 0 eV": 0.88, "−0.3 to 0 eV": 0.58, "0 to 0.3 eV": 0.43, "0 to 1.5 eV": 0.49}, "shares_at_the_fermi_level_percent": {"Th 6d": 33, "Ru 4d": 28, "Th 5f": 12, "the rest": 27}, "states_at_the_fermi_level_per_eV_per_atom_of_its_element": {"Th 6d": 0.45, "Th 5f": 0.16, "Ru 4d": 0.39, "Hg 5d": 0.007}}, "ground_state": {"method": "r²SCAN", "program": "our DFT code", "energy_above_hull_meV_per_atom": 0, "magnetic_order": "none"}, "notes_on_the_results": {"notes": ["Within 1.5 eV of the Fermi level the density of states, per eV and atom and averaged over about 0.1 eV, is highest (1.24) at −1.00 eV. Within 1.5 eV of the Fermi level it is lowest (0.39) at +0.10 eV."]}, "run_times": {"this_property": ["Our DFT code, r²SCAN single point with density of states (6 atoms, 900 k-points, 5,508-point k-mesh for the density of states): 37 s on 16 vCPUs (Intel Xeon)."]}}